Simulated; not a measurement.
{"formula": "SrY8", "space_group": "Fmmm", "property": "Bader charges", "method": {"name": "r²SCAN, with Bader's analysis of an all-electron density by linearised augmented plane waves (LAPW), on the structure that was relaxed by PAW", "program": "The DFT code, after a first analysis in the DFT code", "known_error": "LAPW is used since a first analysis by PAW showed a very flat density between the atoms. There a small change of the density can create, remove or multiply the electrons outside the atoms, and the DFT code warns that even a small error or strain can change an atom's charge by over 1 e. We give no figure for LAPW's own error, and these values are for one functional, one volume and one k-mesh, and for its default basis. A larger basis can still change or remove a faint maximum."}, "notes": ["Sites are numbered by element in the order of the structure's list, and are given only where an element's atoms differ by 0.05 e or more.", "A Bader charge is not an oxidation state: in a salt it's usually smaller, and in an alloy it also counts how the atoms share the space.", "Our own script averages the atoms' charges, and gives any maximum of the density on a bond between two like atoms of a non-metal or metalloid to those atoms.", "Electrons between the atoms, as in an electride, count as an atom's unless the density has a maximum there.", "The remaining notes are on the crystal's structure and ground state.", "r²SCAN can give a metal moments that are too large, or that the real one lacks, and can choose the wrong order."], "structure": {"cell": {"a": 5.299, "b": 14.756, "c": 16.218}, "sites": [["Sr", "4a", 0, 0, 0], ["Y", "8h", 0, 0.3254, 0], ["Y", "8i", 0, 0, 0.3242], ["Y", "16m", 0, 0.1719, 0.1688]], "relaxed_in": "r²SCAN", "starting_structure": "a calculated one from the Alexandria database"}, "values": {"mean_charges_e": {"Sr": 0.97, "Y": -0.03}, "charges_of_unlike_sites_e": {"Y1": -0.15, "Y2": -0.33, "Y3": 0.18}, "mean_basin_volumes_Å3": {"Sr": 24.4, "Y": 35.7}, "electrons_outside_the_atoms_per_formula_unit": 0.74}, "ground_state": {"method": "r²SCAN", "program": "dft", "energy_above_hull_meV_per_atom": 115, "magnetic_order": "ferromagnetic"}, "notes_on_the_results": {"notes": ["The density has maxima away from the nuclei, whose 0.74 electrons per formula unit belong to no atom.", "Those maxima are faint: on the way to a nearby nucleus the density falls by at most 0.83%. The charges of a formula unit's atoms add up to the electrons outside the atoms, and so depend on them too.", "Without the faint maxima, the charge of one of Y's sites would be about 0.13 e lower, by a rough estimate that shares each maximum equally among its nearest atoms.", "No other run in this record confirms LAPW's figures.", "The LAPW run was spin-polarised, and its cell of 9 atoms ended with an absolute magnetisation of 6.55 μB, for the first analysis's 6.56.", "The basins leave out 2% of the cell, where the density is under 0.001 electrons per bohr³ or belongs to no atom.", "The remaining notes are on the crystal's structure and ground state.", "The crystal's relaxation began in space group I4/mmm with 9 atoms in the primitive cell, and didn't keep that symmetry."]}, "run_times": {"this_property": ["r²SCAN single point with Bader charges (9 atoms, 320 k-points, spin-polarised): 40 s on 16 vCPUs (AMD EPYC).", "r²SCAN all-electron LAPW single point with Bader charges (9 atoms, 320 k-points, spin-polarised): 4.5 min on 4 vCPUs (Intel Xeon).", "Together these used 29 vCPU-minutes."]}}